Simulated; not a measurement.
{"formula": "KCuS", "space_group": "Pnma", "property": "point defect", "of": {"defect": "K on Cu's site"}, "method": {"name": "HSE06 supercell at one k-point, with the atoms held where r²SCAN+rVV10 left them after a search in PBEsol, and corrected for its size", "program": "VASP 6.6.1, with our DFT code for the band gap and the permittivities, and pydefect 0.10.1 for the correction", "known_error": "This sort of defect wasn't checked systematically, but donors' levels deeper than 0.1 eV were 0.3 eV from measured ones on average, and anion vacancies' 0.5 eV; it binds localised holes less deeply than our study in r²SCAN, by up to 2 eV in the widest gaps."}, "notes": ["Charges from +2 to −2 were calculated, in a supercell of 48 atoms whose images lie 12.1 Å apart. There, at one mean-value k-point, away from Γ, VASP relaxed 15 defect structures with PBEsol, and then, with r²SCAN+rVV10, the best at each charge that the defect held. A relaxation stops, often at its first step in the second functional, once it is predicted to gain under 4 meV more in the first or 8 meV in the second, and that gain is counted. One that runs out of steps may have up to 50 meV left. The size correction (after Kumagai and Oba) uses a static permittivity of 5.1 to 6.7 by axis.", "An electron that might trap itself beside it wasn't sought.", "The remaining notes are on the crystal's structure and ground state.", "A real form can lie above another if it is made at high pressure or temperature. DFT can also misrank two forms, as r²SCAN puts rutile above anatase, and hcp Co above bcc.", "r²SCAN+rVV10 puts Cu's and Ag's filled d levels too high, so such a compound's gap is typically 0.6 to 1.1 eV too narrow, and can close."], "caution": "Some of these results are doubtful; see the notes after them.", "structure": {"cell": {"a": 10.629, "b": 5.224, "c": 6.179}, "sites": [["K", "4c", 0.1556, 0.25, 0.4791], ["Cu", "4a", 0, 0, 0], ["S", "4c", 0.4114, 0.25, 0.7278]], "relaxed_in": "r²SCAN+rVV10", "starting_structure": "a calculated one from the Materials Project"}, "values": {"stable_charges": null, "transition_levels": null}, "ground_state": {"method": "r²SCAN+rVV10", "program": "our DFT code", "energy_above_hull_meV_per_atom": 24, "magnetic_order": "none"}, "notes_on_the_results": {"notes": ["VASP then ran HSE06 on three of the defect's structures and on the perfect cell, with the atoms held. Those are the states that were stable in r²SCAN or might become so, and the hybrid hasn't tested any other charge. The valence-band top is the perfect cell's highest level, moved by r²SCAN's step from its k-point to the true top, and the gap of 2.9 eV is HSE06's by our DFT code.", "Its levels in HSE06 aren't settled, since not every run finished soundly.", "Counting from the valence-band top, the study from r²SCAN+rVV10's energies, in the same gap, has (+1/0) at 0.33 eV. That study's energy at a charge of +1 isn't plain r²SCAN's, whose self-interaction tends to spread a carrier. The trapped hole's energy is taken from its orbital, as calculated in the same structure without that carrier.", "These further numbers aren't settled. By HSE06's own states, at +1 and 0, (+1/0) lies 0.10 eV inside the valence band, and the charge is 0 throughout the gap.", "The remaining notes are on the crystal's structure and ground state.", "Another structure of this formula, one from Alexandria in space group Cmcm, lies 12 meV per atom below the crystal."]}, "run_times": {"this_property": ["Our DFT code, r²SCAN single point, 2 runs (12 atoms): 11 s (36 k-points) and 14 s (108 k-points) on 4 vCPUs (AMD EPYC).", "Our DFT code, r²SCAN single point with band energies (12 atoms, 36 k-points, bands at 67 k-points): 7 s on 16 vCPUs (AMD EPYC).", "Our DFT code, r²SCAN single point with band energies (12 atoms, 36 k-points, bands at 15 k-points): 12 s on 4 vCPUs (AMD EPYC).", "Our DFT code, HSE06 single point with band energies (12 atoms, 32 k-points, bands at 1 k-point): 89 s on 16 vCPUs (AMD EPYC).", "Our DFT code, r²SCAN single point with band energies (12 atoms, 64 k-points, bands at 4 k-points): 13 s on 4 vCPUs (AMD EPYC).", "Our DFT code, r²SCAN DFPT Γ-point phonons, permittivity and Born charges with their ground state (12 atoms, 48 k-points, further k-points of its own for the field's response): 76 s on 16 vCPUs (AMD EPYC).", "pydefect, finite-size charge corrections, 24 runs: 2 to 4 s each on 4 vCPUs, summing to 62 s.", "Its runs, timed or not, include those on the perfect crystal, and the semilocal search for the defect's structures."]}}